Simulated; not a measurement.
{"formula": "Ba2PtSb3", "space_group": "Fmmm", "property": "plasma frequency and Fermi velocity", "method": {"name": "r²SCAN+rVV10", "program": "The DFT code and BoltzTraP2 26.3.1", "known_error": "In our tests on 28 metals, its plasma frequencies missed the measured ones by 13% in the median and were mostly too high, most of all in the magnets Fe and FeSn, at 1.7 and 2.6 times the measured."}, "notes": ["BoltzTraP2 interpolated the bands from 251 irreducible k-points. The sums over the Fermi surface are at 300 K, without spin–orbit coupling. The plasma frequency is Drude's, unscreened. All electrons are taken to have one mean free path λ, which isn't calculated. Correlations that make electrons heavier are left out."], "values": {"plasma_frequency_eV": 2.65, "rms_fermi_velocity_1e5_m_per_s": 4.41, "resistivity_times_mean_free_path_1e-16_ohm_m2": 35.1, "lowest_plasma_frequency_eV": 1.19, "highest_plasma_frequency_eV": 3.86, "resistivity_times_mean_free_path_along_best_axis_1e-16_ohm_m2": 19.4, "resistivity_times_mean_free_path_along_worst_axis_1e-16_ohm_m2": 122}, "structure": {"cell": {"a": 9.684, "b": 10.119, "c": 15.991}, "sites": [["Ba", "8f", 0.25, 0.25, 0.25], ["Ba", "8g", 0.2396, 0, 0], ["Pt", "8i", 0, 0, 0.3242], ["Sb", "8i", 0, 0, 0.1632], ["Sb", "16m", 0, 0.217, 0.4119]], "relaxed_in": "r²SCAN+rVV10", "starting_structure": "a calculated one from the Alexandria database"}, "ground_state": {"method": "r²SCAN+rVV10", "program": "dft", "energy_above_hull_meV_per_atom": 101, "magnetic_order": "none"}, "notes_on_the_results": {"notes": ["The plasma frequency is 3.86 eV along b, 2.16 along c and 1.19 along a, with a root mean square of 2.65. On their own k-mesh, these sums have 0.45 states per eV and atom at the Fermi level.", "The resistivity times λ is 19.4 × 10⁻¹⁶ Ω m² along b, 39.0 along c and 122 along a, with a harmonic mean of 35.1."]}, "run_times": {"this_property": ["r²SCAN+rVV10 single point with band energies, 5 runs (12 atoms, 128 k-points): from 13 s (bands at 42 k-points) to 38 s (bands at 320 k-points) on 16 vCPUs (AMD EPYC), summing to 2.1 min.", "BoltzTraP2, band interpolation and Boltzmann transport, 3 runs (12 atoms, 5 bands): from 2 s (42 irreducible k-points) to 3 s (110 irreducible k-points) on 4 vCPUs (AMD EPYC), summing to 7 s.", "Together these used 34 vCPU-minutes."]}}